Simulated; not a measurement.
{"material": "amorphous SiO₂/largely crystalline HfO₂ with an oxide layer of In, at 3.6×10¹⁴ cations/cm²", "family": "thinner and thicker dipole layers between amorphous silica and largely crystalline hafnia", "design": {"dopant": "In", "codopant": null, "share": 50, "cations": 4}, "added_cations_1e14_per_cm2": {"In": 3.63}, "method": "Learned potentials made this structure. NEP89 quenched the two films, and PET-MAD relaxed them, and then, with every mass set to 25 u, melted the middle of the stack at 5000 K, held it at 3200 K for 4.5 ps, cooled it to 1400 K in 9 ps and then to 100 K, and relaxed it. r²SCAN at 500 eV (PAW, Γ point, dipole correction) then relaxed it for up to 12 steps, towards 0.12 eV/Å. Atoms tagged 0 stayed where the potentials put them, and those tagged 2 moved as one body. The undoped stacks' and crystalline oxides' values were calculated beforehand in the DFT code, with the same PAW files. A threshold shift is the vacuum step of a blank, which is the same stack with a layer of HfO₂, less this stack's. The blank's layer has as many cations as this one. What HSE06 adds to the blank is taken from a blank with eight. No cell was tested for whether bonds still join the silica to the hafnia.", "check_against_measurements": "At this dose the method failed its check. With La, Al and Y, mean shifts from the blank were 0.165 V off, where predicting no shift gives 0.166, though the three came out in the measured order. From the stack with no layer, which wasn't the check's zero, they were 0.05 V off. The measured values were interpolated or scaled from other doses, and the other elements and quantities are unchecked at this one. No measured shift was compared for In.", "limits": "There is no silicon channel, gate metal or fixed charge, and the layer was put at the interface by hand. The potentials have no explicit long-range electrostatics. PET-MAD's energies favour large dipoles more than r²SCAN's do, so it probably exaggerates differences between layers. The slab's free faces can set its gap. The melt's height is fixed by an assumed volume for each oxide, which the added thickness mostly repeats.", "note": "This is one small glass. Its step scatters from glass to glass by 0.6 to 1.2 V, depending on the layer, so only the mean of many is a prediction. A state's shares are as the DFT code divides it among the atoms, and another division would give other shares.", "zero_of_the_shifts": "The blank only adds HfO₂ to HfO₂, which should shift nothing, yet its vacuum step lies 0.21 ± 0.05 V from that of the stack with no layer, for an unknown cause. So the zero of these shifts is unsure by about that much, and those from the blank were mostly more negative than the measured ones. This layer's mean shift is negative from the blank and positive from the stack with no layer, so the calculation doesn't show which way it moves a threshold.", "threshold_shift_of_all_cells_V": {"mean": -0.152, "standard_error": 0.062, "cells": 127, "mean_from_the_stack_with_no_layer": 0.06}, "r2SCAN": {"vacuum_step_hafnia_less_silica_eV": -1.639, "slab_gap_eV": 3.473, "highest_filled_state_shares": {"Si": 0.0, "O": 0.95, "Hf": 0.03, "In": 0.02}, "lowest_empty_state_shares": {"Si": 0.04, "O": 0.54, "Hf": 0.05, "In": 0.37}, "threshold_shift_V": 0.053, "largest_force_left_eV_per_angstrom": 0.118, "dopants": {"In": {"effective_coordination_number": 4.83, "oxygen_bond_angstrom": 2.124, "share_of_its_oxygens_on_Si": 0.35, "share_of_its_oxygens_on_Hf": 0.82}}, "Si_O_Si_bridges": 42, "oxygens_on_one_Si": 12, "O_O_bonds": 0}, "structure_from_the_learned_potentials": {"cell_angstrom": [10.5, 10.5, 28.0], "elements": "Si Si Si Si O Si O O O O O O O O Si O Si O O O O Si Si O Si O Si Si O Si O Si O O Si O O Si Si O Si O O O Si O Si O O O O O O O O Si O O O Si O O O O O O Si O O O Si O O O O Hf Hf Hf O O Hf O Hf O Hf O O Hf O O Hf Hf O O Hf Hf O O Hf Hf O O O O Hf O O Hf O Hf O O Hf O O O O O O O Hf O O O O Hf Hf O O O O O Hf Hf O O O O O O O O Hf Hf O In In O O In O O In O", "tags": "1011010101001010100110011001000000101001000111001101111100101101010111101222222221111221111221211111112211122121212122121112112122111222121222221111111111", "positions_angstrom": [[7.798, 9.784, 17.77], [0.029, 0.477, 6.336], [4.179, 1.208, 11.103], [1.355, 0.961, 9.946], [0.359, 4.674, 5.697], [8.975, 1.616, 10.491], [9.82, 3.483, 7.719], [6.851, 9.847, 13.014], [0.684, 6.24, 7.907], [4.746, 8.49, 15.224], [0.181, 1.954, 5.685], [3.672, 9.9, 7.988], [9.989, 7.52, 10.223], [10.15, 7.222, 5.708], [4.401, 3.89, 9.63], [7.643, 7.976, 5.786], [10.296, 6.186, 9.297], [6.54, 6.491, 7.584], [8.519, 3.264, 5.416], [4.892, 10.495, 10.236], [1.142, 8.438, 12.078], [5.299, 6.483, 8.596], [2.772, 0.63, 7.387], [10.125, 2.442, 16.746], [8.337, 10.417, 12.776], [7.267, 3.893, 7.638], [9.726, 9.904, 8.857], [1.962, 5.033, 11.13], [4.418, 3.445, 8.088], [9.18, 8.419, 6.213], [9.658, 9.838, 5.537], [4.358, 3.107, 6.517], [4.987, 6.878, 5.505], [2.139, 1.494, 8.615], [2.09, 4.565, 14.096], [1.559, 10.446, 6.545], [3.61, 8.596, 12.807], [0.732, 6.16, 6.277], [6.57, 6.749, 5.996], [5.251, 8.008, 9.198], [3.713, 6.039, 6.168], [9.44, 8.628, 7.832], [3.912, 6.239, 7.772], [4.816, 2.609, 10.547], [4.245, 9.274, 9.379], [2.709, 6.45, 11.384], [8.556, 4.02, 8.593], [9.779, 0.637, 7.781], [4.466, 1.005, 12.66], [9.594, 7.17, 13.043], [2.232, 6.563, 5.775], [0.097, 1.836, 10.47], [5.334, 5.261, 9.694], [9.219, 9.398, 11.877], [8.357, 2.986, 9.852], [10.093, 8.046, 11.775], [7.074, 5.351, 5.345], [8.817, 5.601, 8.916], [8.46, 1.396, 12.046], [9.993, 3.36, 6.108], [0.557, 5.221, 10.342], [2.548, 1.014, 11.024], [3.708, 4.437, 5.82], [0.677, 9.98, 9.605], [3.584, 1.677, 6.428], [1.679, 4.28, 12.525], [7.146, 3.866, 6.014], [2.903, 4.212, 10.118], [2.986, 8.719, 10.211], [8.593, 0.167, 9.783], [2.635, 8.04, 11.618], [5.812, 2.971, 5.784], [0.797, 0.254, 18.948], [0.816, 6.655, 22.602], [7.819, 6.655, 22.595], [4.319, 0.036, 21.124], [6.068, 2.701, 22.225], [7.818, 0.038, 21.126], [6.068, 4.171, 20.832], [9.571, 6.7, 20.639], [9.568, 2.7, 22.231], [2.296, 0.414, 16.902], [2.524, 1.618, 18.552], [7.852, 5.697, 19.024], [0.811, 9.363, 17.222], [6.07, 6.699, 20.639], [9.569, 4.172, 20.84], [4.302, 4.209, 17.358], [0.845, 4.185, 15.099], [2.561, 8.262, 16.987], [5.005, 9.869, 13.676], [7.819, 5.286, 21.122], [7.814, 3.848, 22.652], [0.849, 2.835, 18.817], [0.819, 5.288, 21.127], [7.678, 3.974, 16.772], [4.289, 2.843, 18.847], [9.902, 7.812, 16.627], [0.811, 4.177, 17.173], [2.763, 1.756, 15.154], [1.129, 9.167, 15.116], [7.879, 2.683, 18.347], [2.565, 1.452, 20.642], [2.567, 9.424, 20.841], [9.676, 1.592, 18.496], [0.791, 8.018, 18.739], [4.332, 0.509, 15.213], [0.816, 0.038, 21.127], [6.07, 1.448, 20.642], [6.115, 6.738, 18.526], [2.565, 6.702, 20.644], [2.489, 6.094, 14.195], [4.318, 5.287, 21.123], [5.81, 2.86, 16.854], [4.32, 6.653, 22.597], [2.606, 5.441, 17.102], [9.567, 9.423, 20.836], [4.319, 3.846, 22.65], [4.317, 0.325, 18.841], [6.069, 9.42, 20.835], [5.992, 1.627, 18.467], [6.449, 10.43, 17.11], [4.37, 5.517, 18.986], [0.818, 1.406, 22.602], [4.561, 7.98, 18.409], [9.608, 6.713, 18.38], [2.568, 2.7, 22.227], [7.798, 0.269, 19.091], [7.817, 9.097, 22.652], [0.815, 9.098, 22.653], [0.778, 5.534, 18.889], [2.647, 2.912, 16.912], [2.615, 6.913, 18.499], [2.567, 7.951, 22.229], [4.319, 9.095, 22.651], [0.818, 3.848, 22.655], [7.661, 8.198, 18.109], [7.818, 1.405, 22.601], [6.073, 5.407, 16.965], [4.318, 1.404, 22.596], [2.568, 4.173, 20.838], [9.568, 1.451, 20.645], [6.069, 7.949, 22.225], [9.567, 7.949, 22.225], [9.446, 5.106, 17.074], [9.797, 2.133, 14.671], [2.772, 7.905, 14.847], [3.337, 3.572, 14.499], [8.118, 3.212, 15.072], [9.792, 8.43, 14.634], [9.046, 10.496, 14.249], [1.137, 1.485, 14.194], [4.366, 9.605, 16.996], [9.271, 10.307, 17.227]]}, "structure_after_r2SCAN": {"cell_angstrom": [10.5, 10.5, 28.0], "elements": "Si Si Si Si O Si O O O O O O O O Si O Si O O O O Si Si O Si O Si Si O Si O Si O O Si O O Si Si O Si O O O Si O Si O O O O O O O O Si O O O Si O O O O O O Si O O O Si O O O O Hf Hf Hf O O Hf O Hf O Hf O O Hf O O Hf Hf O O Hf Hf O O Hf Hf O O O O Hf O O Hf O Hf O O Hf O O O O O O O Hf O O O O Hf Hf O O O O O Hf Hf O O O O O O O O Hf Hf O In In O O In O O In O", "tags": "1011010101001010100110011001000000101001000111001101111100101101010111101222222221111221111221211111112211122121212122121112112122111222121222221111111111", "positions_angstrom": [[8.375, 9.537, 17.661], [0.029, 0.477, 6.336], [4.144, 1.182, 11.151], [1.356, 0.95, 9.932], [0.359, 4.674, 5.697], [9.005, 1.63, 10.477], [9.82, 3.483, 7.719], [7.112, 9.844, 12.938], [0.684, 6.24, 7.907], [5.156, 8.289, 14.994], [0.181, 1.954, 5.685], [3.672, 9.9, 7.988], [10.079, 7.479, 10.225], [10.15, 7.222, 5.708], [4.405, 3.867, 9.627], [7.643, 7.976, 5.786], [10.31, 6.149, 9.294], [6.54, 6.491, 7.584], [8.519, 3.264, 5.416], [4.865, 10.452, 10.308], [1.262, 8.353, 12.114], [5.299, 6.483, 8.596], [2.772, 0.63, 7.387], [10.758, 2.141, 16.66], [8.602, 10.412, 12.757], [7.267, 3.893, 7.638], [9.726, 9.904, 8.857], [1.965, 4.951, 11.043], [4.418, 3.445, 8.088], [9.18, 8.419, 6.213], [9.658, 9.838, 5.537], [4.358, 3.107, 6.517], [4.987, 6.878, 5.505], [2.139, 1.494, 8.615], [2.423, 4.354, 13.92], [1.559, 10.446, 6.545], [3.808, 8.432, 12.669], [0.732, 6.16, 6.277], [6.57, 6.749, 5.996], [5.263, 8.009, 9.204], [3.713, 6.039, 6.168], [9.44, 8.628, 7.832], [3.912, 6.239, 7.772], [4.778, 2.589, 10.594], [4.236, 9.261, 9.376], [2.719, 6.364, 11.276], [8.556, 4.02, 8.593], [9.779, 0.637, 7.781], [4.411, 0.908, 12.732], [9.657, 7.205, 13.047], [2.232, 6.563, 5.775], [0.12, 1.866, 10.412], [5.329, 5.248, 9.695], [9.442, 9.435, 11.785], [8.352, 2.989, 9.855], [10.206, 8.023, 11.764], [7.074, 5.351, 5.345], [8.817, 5.601, 8.916], [8.621, 1.402, 12.06], [9.993, 3.36, 6.108], [0.528, 5.13, 10.323], [2.528, 0.988, 11.034], [3.708, 4.437, 5.82], [0.683, 9.976, 9.591], [3.584, 1.677, 6.428], [1.788, 4.137, 12.419], [7.146, 3.866, 6.014], [2.875, 4.16, 9.994], [2.964, 8.669, 10.153], [8.593, 0.182, 9.776], [2.716, 7.945, 11.56], [5.812, 2.971, 5.784], [1.398, 0.003, 18.832], [1.43, 6.414, 22.489], [8.433, 6.414, 22.482], [4.933, -0.205, 21.012], [6.682, 2.46, 22.112], [8.432, -0.203, 21.013], [6.682, 3.93, 20.719], [10.184, 6.459, 20.526], [10.181, 2.459, 22.119], [2.943, 0.097, 16.8], [3.144, 1.348, 18.401], [8.437, 5.437, 18.894], [1.395, 9.111, 17.148], [6.684, 6.458, 20.526], [10.183, 3.931, 20.728], [4.91, 3.954, 17.272], [1.308, 3.876, 15.014], [3.091, 7.948, 16.847], [5.275, 9.699, 13.51], [8.433, 5.045, 21.009], [8.428, 3.607, 22.539], [1.487, 2.577, 18.708], [1.433, 5.047, 21.015], [8.26, 3.797, 16.728], [4.882, 2.591, 18.742], [10.456, 7.558, 16.558], [1.435, 3.895, 17.087], [3.347, 1.57, 14.85], [1.585, 8.979, 15.047], [8.49, 2.44, 18.254], [3.179, 1.211, 20.529], [3.181, 9.183, 20.728], [10.272, 1.334, 18.389], [1.394, 7.764, 18.664], [4.933, 0.318, 15.118], [1.43, -0.203, 21.015], [6.684, 1.207, 20.529], [6.7, 6.516, 18.423], [3.178, 6.462, 20.531], [2.754, 5.892, 14.05], [4.932, 5.046, 21.01], [6.427, 2.633, 16.769], [4.934, 6.412, 22.485], [3.21, 5.157, 16.983], [10.181, 9.182, 20.723], [4.933, 3.605, 22.537], [4.929, 0.076, 18.744], [6.683, 9.18, 20.722], [6.601, 1.376, 18.357], [7.023, 10.174, 17.012], [4.968, 5.28, 18.884], [1.432, 1.165, 22.49], [5.144, 7.74, 18.224], [10.215, 6.453, 18.279], [3.182, 2.459, 22.115], [8.407, 0.023, 18.976], [8.431, 8.856, 22.54], [1.429, 8.857, 22.54], [1.416, 5.283, 18.784], [3.298, 2.63, 16.713], [3.195, 6.639, 18.378], [3.181, 7.71, 22.116], [4.933, 8.854, 22.539], [1.432, 3.607, 22.542], [8.233, 7.96, 18.026], [8.432, 1.164, 22.488], [6.646, 5.194, 16.859], [4.931, 1.163, 22.484], [3.182, 3.932, 20.726], [10.182, 1.21, 20.532], [6.683, 7.708, 22.112], [10.181, 7.708, 22.112], [10.082, 4.826, 17.03], [10.354, 1.982, 14.598], [3.18, 7.659, 14.725], [3.72, 3.39, 14.144], [8.721, 3.116, 15.018], [10.189, 8.398, 14.623], [9.386, 10.428, 14.192], [1.64, 1.2, 14.106], [4.907, 9.373, 16.838], [9.845, 10.044, 17.102]]}, "run_times": ["melt and quench of 2 cells with the learned potential PET-MAD, 64 runs (154 atoms): 1,990 to 5,156 s each on 4 vCPUs (AMD EPYC, Intel Xeon).", "r²SCAN relaxation, 127 runs (154 atoms): 94 to 569 s each on 16 vCPUs (AMD EPYC, Intel Xeon).", "HSE06 single point, 4 runs (154 atoms): 332 to 412 s each on 16 vCPUs (AMD EPYC)."]}